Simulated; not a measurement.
{"formula": "Y3Co13B2", "space_group": "P6/mmm", "property": "plasma frequency and Fermi velocity", "method": {"name": "r²SCAN", "program": "The DFT code and BoltzTraP2 26.3.1", "known_error": "In our tests on 28 metals, its plasma frequencies missed the measured ones by 13% in the median and were mostly too high, most of all in the magnets Fe and FeSn, at 1.7 and 2.6 times the measured."}, "notes": ["BoltzTraP2 interpolated the bands from 3159 irreducible k-points. The sums over the Fermi surface are at 300 K, without spin–orbit coupling. The plasma frequency is Drude's, unscreened. All electrons are taken to have one mean free path λ, which isn't calculated. Correlations that make electrons heavier are left out.", "These are the figures of the magnetic order that is given, and can change much with that order.", "The remaining notes are on the crystal's structure and ground state.", "r²SCAN puts the magnetic metals Cr, Fe and Co too low in energy beside many of their compounds, so one that has been made can seem unstable, most of all where that element is among its competing phases.", "r²SCAN can give a metal moments that are too large, or that the real one lacks, and can choose the wrong order."], "structure": {"cell": {"a": 5.006, "c": 10.611}, "sites": [["Y", "1a", 0, 0, 0], ["Y", "2e", 0, 0, 0.3199], ["Co", "3g", 0.5, 0, 0.5], ["Co", "4h", "1/3", "2/3", 0.3218], ["Co", "6i", 0.5, 0, 0.137], ["B", "2c", "1/3", "2/3", 0]], "relaxed_in": "r²SCAN", "starting_structure": "a calculated one from the Materials Project"}, "values": {"plasma_frequency_eV": 3.06, "rms_fermi_velocity_1e5_m_per_s": 2.28, "resistivity_times_mean_free_path_1e-16_ohm_m2": 16.4, "lowest_plasma_frequency_eV": 3.0, "highest_plasma_frequency_eV": 3.17, "resistivity_times_mean_free_path_along_best_axis_1e-16_ohm_m2": 14.2, "resistivity_times_mean_free_path_along_worst_axis_1e-16_ohm_m2": 23.7, "spin_polarisation_of_current_percent": 49}, "ground_state": {"method": "r²SCAN", "program": "dft", "energy_above_hull_meV_per_atom": 52, "magnetic_order": "ferromagnetic"}, "notes_on_the_results": {"notes": ["The plasma frequency is 3.00 eV in the ab plane and 3.17 along c, with a root mean square of 3.06.", "The resistivity times λ is 14.2 × 10⁻¹⁶ Ω m² in the ab plane and 23.7 along c, with a harmonic mean of 16.4.", "The mean plasma frequency is 2.64 eV for the majority spin and 1.55 eV for the minority spin, which add in squares. In these sums the two spins have 0.15 and 0.73 states per eV and atom, with root-mean-square velocities of 4.80 and 1.27 × 10⁵ m/s. With one relaxation time, the current's spin polarisation is 49%, in favour of the majority spin."]}, "run_times": {"this_property": ["r²SCAN single point with band energies, 32 runs (18 atoms, 600 k-points, spin-polarised): from 30 s (bands at 36 k-points) to 64 s (bands at 245 k-points) on 16 vCPUs, summing to 25 min.", "BoltzTraP2, band interpolation and Boltzmann transport, 6 runs (18 atoms, 28 bands): from 7 s (36 irreducible k-points) to 2.1 min (3,159 irreducible k-points) on 4 vCPUs (AMD EPYC), summing to 3.2 min.", "Together these used 6.8 vCPU-hours."]}}